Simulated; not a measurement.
{"formula": "ZnNiTi(PO4)3", "space_group": "R3c", "property": "magnetic moments under pressure", "method": {"name": "r²SCAN+U (U = 2.4 eV on Ni and 1.4 eV on Ti), from cells of slightly less and more volume with the shape and atoms relaxed, at 0 K", "program": "dft", "known_error": "In our tests of r²SCAN on three strongly magnetic metals, the net moment's fall with pressure was within 12% of the measured one in two of them, but three times too small in YFe₂, and in 29 crystals whose d ln m/d ln V was 1 or more, another meta-GGA found no magnetic order in half, and typically differed by a factor of two in the rest."}, "notes": ["The remaining notes are on the crystal's structure and ground state.", "r²SCAN+U can choose the wrong magnetic order, or give one to a crystal that really has none."], "caution": "The crystal's structure or ground state is in some doubt; see the notes after the results.", "values": {"log_moment_slope_with_log_volume": null, "hydrostatic_bulk_modulus_GPa": null}, "structure": {"cell": {"a": 8.508, "c": 20.428}, "sites": [["Zn", "6a", 0, 0, -0.0002], ["Ni", "6a", 0, 0, 0.1389], ["Ti", "6a", 0, 0, 0.354], ["P", "18b", 0.0389, 0.3741, 0.4127], ["O", "18b", 0.0058, 0.192, 0.8075], ["O", "18b", 0.0219, 0.1847, 0.4216], ["O", "18b", 0.1325, 0.4697, 0.3504], ["O", "18b", 0.1689, 0.4858, 0.74]], "relaxed_in": "r²SCAN+U (U = 2.4 eV on Ni and 1.4 eV on Ti)", "starting_structure": "a calculated one from the Alexandria database"}, "ground_state": {"method": "r²SCAN+U", "program": "dft", "energy_above_hull_meV_per_atom": 75, "magnetic_order": "ferromagnetic"}, "notes_on_the_results": {"notes": ["Under pressure the cell's shape doesn't follow smoothly, so the numbers that follow may be far off, and don't count as results. With 2% less and more volume (steps of 0.02 in ln V), and the shape and atoms relaxed, in the same magnetic order, the pressure changes by +2.95 and −2.66 GPa, which is a bulk modulus of 140 GPa. Each 1% of volume changes a by 0.31% and c by 0.39%. The integral of the spin density's size, which is 0.11 μB per atom, changes by −4.46% when squeezed and by +4.29% when stretched, so d ln m/d ln V is 2.19. The net moment doesn't change.", "The remaining notes are on the crystal's structure and ground state.", "A distortion to a lower symmetry shifts atoms by up to 0.02 Å, which is averaged out in the structure that is given.", "The crystal comes out as a metal with its U, which suits insulators: a U favours moments, and an order of charges or orbitals that would open a gap can be missed."]}, "run_times": {"this_property": ["r²SCAN+U relaxation in a fixed cell, 9 runs (36 atoms, 6×6×6 k-mesh, spin-polarised): from 4.3 min (6 steps) to 14 min (16 steps) on 16 vCPUs (AMD EPYC), summing to 76 min."]}}